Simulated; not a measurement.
{"material": "Pbcn V₂C(111) on P4₁2₁2 Ti₅Si₄(001)", "family": "joints between two conductors", "design": {"substrate": "Ti5Si4", "film": "V2C", "fit": 1}, "method": "One abrupt interface between two stoichiometric slabs in vacuum, at 0 K, with the film strained to the substrate. Indices are on the axes of each space group's standard setting. Each crystal was relaxed beforehand in r²SCAN+rVV10 in VASP. The learned potential PET-MAD ranked its faces and endings, and with D3 chose the arrangement, and but for magnetic metals and some other magnets set the film's thinning and inner displacements and each slab's far face, which DFT holds as they are. r²SCAN+rVV10 in our DFT code (PAW, 480 eV, dipole correction) relaxed up to 6 Å on each side of the interface, and the same atoms of each slab alone, for up to three pairs of endings. The values are those of the pair with the highest work of separation less the cost of its two cuts, which is the potential's less what the bare slabs gain in DFT.", "check_against_measurements": {"summary": "The works were compared with published values for 30 pairs. The 6 pairs of solid elements, whose values rest on estimated surface energies, were 0.27 J/m² off (root mean square), but the 24 of a metal on a carbide, nitride or boride, mostly measured as liquid drops and then raised by 28% (the median by which the solid metals' calculated surface energies exceed their liquids' measured surface tensions), were 1.3 J/m² too high on average, and their differences hardly beat predicting none (1.15 against 1.26 J/m²). The work functions of 41 faces, nearly all of elements, were 0.31 eV off, and 0.11 eV too low on average. Works between other compounds, and the distance, are unchecked. About a fifth of the library was added after this comparison: most of its magnets, ordered alloys and semimetals, every crystal of over 24 atoms, and those with Pr, Nd or a noble gas.", "properties": {"work of separation": {"bar": "missed, with an error in a change of 1.18 J/m², against a bar of 0.45 and 1.44 for predicting no change", "least_change_taken_as_resolved": "1.45 J/m²"}, "contact potential": {"bar": "missed, with an error in a change of 0.41 eV, against a bar of 0.30 and 0.82 for predicting no change", "least_change_taken_as_resolved": "0.45 eV"}}}, "warnings": ["Only those faces of Ti₅Si₄ that have small cells were tried, so it may have one of lower energy.", "Nothing tests how far the two crystals would react in time, or whether this interface could be grown. Other faces, endings or oxygen contents can give very different values."], "caution": "Some of these results are doubtful; see the notes after them.", "substrate": {"formula": "Ti5Si4", "space_group": "P4_12_12", "lattice_lengths_A": [6.679, 6.679, 12.144], "face": "(001)", "cells_in_the_ending": 1, "outer_planes_before_relaxing": "Ti, Si₂ at 0.5 Å, Ti₂ at 1.1 Å, Si₂ at 1.8 Å", "on_the_relaxed_bare_face": "each element's outermost atom lies at a depth of 0.0 Å for Si and 0.1 Å for Ti", "bare_work_function_eV": 4.41}, "film": {"formula": "V2C", "space_group": "Pbcn", "lattice_lengths_A": [4.504, 5.737, 4.997], "face": "(111)", "cells_in_the_ending": 1, "outer_planes_before_relaxing": "V₂, V₂ at 0.9 Å, VC₂ at 1.3 Å, VC₂ at 1.9 Å", "on_the_relaxed_bare_face": "each element's outermost atom lies at a depth of 0.0 Å for V and 0.8 Å for C", "note": "The lattice lengths are the unstrained crystal's, and the bare levels the strained film's.", "bare_work_function_eV": 3.8}, "fit": "2 cells of V₂C(111) on 2 of Ti₅Si₄(001), with [10-1] along [100], in 89.2 Å² and 168 atoms; the film is strained by +2.6% and −2.7% in the plane and +0.4% along its normal", "values": {"work_of_separation_J_per_m2": 4.43, "shortest_distance_across_A": 1.93, "contact_potential_eV": -0.6}, "standard_errors": {"work_of_separation_J_per_m2": 0.1, "contact_potential_eV": 0.4, "shortest_distance_across_A": 0.02}, "definitions": {"work_of_separation_J_per_m2": "The energy to part the interface into two relaxed slabs, with the film still strained.", "shortest_distance_across_A": "The shortest distance between an atom of the substrate and one of the film.", "contact_potential_eV": "The film's work function less the substrate's, on the bare faces that join.", "standard_errors": "Rough allowances for tied endings, a field in a slab, charge in r²SCAN's bands or a semimetal's gap on the k-mesh. They aren't statistical, and leave out the method's own error."}, "search": ["the learned potential PET-MAD, with D3's dispersion, relaxed 108 placings of 9 pairs of endings, and has a work of separation of 4.75 J/m² for this one", "Ti₅Si₄ ends, before relaxing and in one cell of its face, in Ti, Si₂ at 0.5 Å, Ti₂ at 1.1 Å, Si₂ at 1.8 Å", "V₂C ends, before relaxing and in one cell of its face, in V₂, V₂ at 0.9 Å, VC₂ at 1.3 Å, VC₂ at 1.9 Å"], "other_endings": ["in the same DFT with Ti₅Si₄ ending in Ti, Ti at 0.4 Å, Si₂ at 0.9 Å, Ti₂ at 1.5 Å and V₂C ending in V, V₂ at 0.6 Å, VC₂ at 1.0 Å, VC₂ at 1.6 Å (the cut goes through a plane of V₂, and leaves it partly filled, with V), which ranks 0.03 J/m² behind: contact potential +0.11 eV and work of separation 4.24 J/m², with a bare work function of 3.60 eV for Ti₅Si₄, a bare work function of 3.71 eV for V₂C and C–Si nearest across (its joined cell's furthest atom, of Si, moved 1.16 Å; less sure, for the start of a reaction or of mixing)", "in the same DFT with Ti₅Si₄ ending in Ti, Ti at 0.4 Å, Si₂ at 0.9 Å, Ti₂ at 1.5 Å, which ranks 0.11 J/m² behind: contact potential +0.20 eV and work of separation 4.33 J/m², with a bare work function of 3.60 eV for Ti₅Si₄ and C–Si nearest across (its joined cell's furthest atom, of Ti, moved 1.23 Å; less sure, for a rearranged joined cell)", "another pair of endings ties with the first, in this ranking or in the potential's alone, so its values could have come first"], "bonding": "shortest distance across 1.93 Å (C–Si, the film's atom first); contacts within 1.17 times their covalent radii and 0.7 Å of both atoms' shortest: C–Si 2.2 per nm² at 1.93–1.99 Å, C–Ti 2.2 per nm² at 2.09–2.28 Å, V–Si 13.5 per nm² at 2.35–2.99 Å, V–Ti 16.8 per nm² at 2.46–2.98 Å", "structure": {"cell_A": [[6.679, 0.0, 0.0], [0.0, 13.357, 0.0], [0.0, 0.0, 35.84]], "symbols": "Ti Ti Si Si Ti Ti Si Si Ti Ti Ti Si Si Ti Ti Si Si Ti Ti Ti Si Si Ti Ti Si Si Ti Ti Ti Si Si Ti Ti Si Si Ti Ti Ti Si Si Ti Ti Si Si Ti Ti Ti Si Si Ti Ti Si Si Ti Ti Ti Si Si Ti Ti Si Si Ti Ti Ti Si Si Ti Ti Si Si Ti V V C C V V C C V V V V V V C C V V C C V V V V V V C C V V C C V V V V V V C C V V C C V V V V V V C C V V C C V V V V V V C C V V C C V V V V V V C C V V C C V V V V V V C C V V C C V V V V", "substrate_atoms": 72, "positions_from_the_learned_potential_A": [[2.13, 4.4, 6.5], [4.28, 6.63, 7.08], [6.33, 4.86, 6.96], [2.54, 1.93, 7.28], [4.42, 3.43, 7.83], [1.06, 6.71, 7.93], [5.74, 1.37, 8.55], [3.0, 5.27, 8.69], [1.04, 3.38, 8.95], [5.54, 5.54, 9.41], [3.38, 1.02, 9.83], [5.35, 3.06, 10.18], [1.37, 5.73, 10.36], [6.65, 0.99, 10.91], [3.37, 4.32, 11.0], [1.96, 2.39, 11.51], [4.68, 6.37, 11.68], [6.66, 4.37, 12.06], [4.48, 2.2, 12.45], [2.31, 0.03, 12.84], [0.32, 2.01, 13.22], [4.28, 4.72, 13.4], [2.35, 3.32, 13.93], [5.73, 0.02, 13.92], [0.97, 5.29, 14.52], [3.58, 1.33, 14.72], [5.7, 3.32, 15.03], [1.17, 1.14, 15.53], [3.25, 5.7, 15.94], [1.53, 3.66, 16.4], [5.3, 0.94, 16.16], [6.59, 5.64, 16.77], [3.14, 1.92, 17.56], [4.66, 4.2, 17.54], [1.07, 0.16, 18.8], [6.53, 2.34, 17.77], [2.13, 11.08, 6.5], [4.28, 13.31, 7.08], [6.33, 11.53, 6.96], [2.54, 8.61, 7.28], [4.42, 10.11, 7.83], [1.06, 0.03, 7.93], [5.74, 8.05, 8.55], [3.0, 11.95, 8.69], [1.04, 10.06, 8.95], [5.54, 12.22, 9.41], [3.38, 7.7, 9.83], [5.35, 9.74, 10.18], [1.37, 12.41, 10.36], [6.65, 7.67, 10.91], [3.37, 11.0, 11.0], [1.96, 9.07, 11.51], [4.68, 13.05, 11.68], [6.66, 11.05, 12.06], [4.48, 8.87, 12.45], [2.3, 6.7, 12.84], [0.32, 8.68, 13.24], [4.3, 11.39, 13.4], [2.36, 9.99, 13.94], [5.7, 6.7, 13.97], [1.0, 11.98, 14.54], [3.59, 8.01, 14.71], [5.69, 9.99, 15.07], [1.14, 7.8, 15.55], [3.4, 12.31, 15.86], [1.48, 10.37, 16.37], [5.2, 7.56, 16.29], [0.03, 12.3, 16.86], [3.27, 8.87, 17.23], [4.79, 10.88, 17.48], [1.76, 6.98, 18.16], [6.51, 8.96, 17.8], [0.67, 0.19, 29.29], [5.19, 2.15, 29.13], [2.04, 12.0, 29.23], [0.47, 2.18, 29.34], [2.36, 2.31, 28.76], [3.58, 10.78, 28.71], [3.85, 0.91, 28.57], [5.53, 11.01, 28.6], [0.79, 10.97, 28.21], [5.3, 12.93, 28.01], [2.57, 13.11, 27.64], [0.37, 1.61, 27.24], [4.25, 1.86, 26.76], [5.4, 10.44, 26.57], [5.7, 0.49, 26.3], [0.68, 10.5, 26.28], [2.66, 10.68, 26.17], [0.48, 12.47, 25.82], [0.76, 2.63, 25.58], [2.44, 12.64, 25.63], [4.39, 12.7, 25.35], [2.23, 1.26, 25.15], [6.08, 1.53, 24.65], [3.99, 3.3, 24.37], [4.51, 10.22, 23.88], [2.32, 12.14, 23.69], [2.64, 2.21, 23.44], [4.28, 12.2, 23.43], [6.24, 12.37, 23.26], [4.05, 0.8, 22.9], [1.02, 10.99, 22.72], [6.01, 0.96, 22.72], [1.3, 1.05, 22.56], [5.83, 2.97, 22.33], [2.99, 3.25, 21.75], [4.22, 11.6, 21.51], [1.39, 11.96, 21.03], [5.91, 0.54, 20.78], [2.88, 10.57, 20.53], [1.21, 0.58, 20.66], [3.15, 0.75, 20.32], [1.01, 2.49, 20.09], [4.54, 12.62, 19.96], [2.91, 2.67, 19.7], [4.85, 2.81, 19.7], [6.18, 11.39, 19.49], [2.93, 11.66, 18.86], [4.87, 0.08, 18.3], [4.01, 6.86, 29.29], [1.85, 8.83, 29.13], [5.38, 5.32, 29.23], [3.81, 8.86, 29.34], [5.7, 8.99, 28.76], [0.24, 4.1, 28.71], [0.51, 7.59, 28.57], [2.19, 4.33, 28.6], [4.13, 4.29, 28.21], [1.96, 6.25, 28.01], [5.91, 6.44, 27.64], [3.71, 8.29, 27.24], [0.91, 8.54, 26.76], [2.06, 3.76, 26.57], [2.36, 7.17, 26.3], [4.02, 3.82, 26.28], [6.0, 4.0, 26.17], [3.82, 5.79, 25.82], [4.1, 9.31, 25.58], [5.78, 5.96, 25.63], [1.05, 6.02, 25.35], [5.57, 7.94, 25.15], [2.74, 8.2, 24.65], [0.65, 9.98, 24.37], [1.17, 3.56, 23.9], [5.68, 5.48, 23.68], [5.97, 8.85, 23.43], [0.96, 5.54, 23.43], [2.93, 5.73, 23.24], [0.74, 7.48, 22.85], [4.36, 4.33, 22.73], [2.71, 7.66, 22.67], [4.66, 7.74, 22.4], [2.47, 9.62, 22.22], [6.36, 9.88, 21.78], [0.96, 4.97, 21.51], [4.76, 5.27, 21.04], [2.62, 7.12, 20.69], [6.24, 3.88, 20.66], [4.57, 7.25, 20.41], [6.54, 7.4, 20.25], [4.38, 9.24, 19.87], [1.31, 5.97, 19.82], [6.36, 9.39, 19.81], [1.64, 9.34, 19.69], [2.49, 4.52, 18.92], [6.56, 4.87, 19.07], [4.41, 6.59, 18.51]], "relaxed_positions_A": [[2.13, 4.4, 6.5], [4.28, 6.63, 7.08], [6.33, 4.86, 6.96], [2.54, 1.93, 7.28], [4.42, 3.43, 7.83], [1.06, 6.71, 7.93], [5.74, 1.37, 8.55], [3.0, 5.27, 8.69], [1.04, 3.38, 8.95], [5.54, 5.54, 9.41], [3.38, 1.02, 9.83], [5.35, 3.06, 10.18], [1.37, 5.73, 10.36], [6.65, 0.99, 10.91], [3.37, 4.32, 11.0], [1.96, 2.39, 11.51], [4.68, 6.37, 11.68], [6.66, 4.37, 12.06], [4.48, 2.2, 12.45], [2.31, 0.02, 12.83], [0.34, 2.0, 13.22], [4.29, 4.72, 13.4], [2.35, 3.32, 13.91], [5.71, 0.03, 13.95], [0.98, 5.29, 14.54], [3.56, 1.32, 14.72], [5.73, 3.32, 15.03], [1.16, 1.15, 15.54], [3.25, 5.7, 15.97], [1.51, 3.68, 16.37], [5.28, 0.96, 16.19], [6.58, 5.64, 16.78], [3.14, 1.95, 17.59], [4.68, 4.21, 17.6], [1.1, 0.19, 18.84], [6.54, 2.36, 17.79], [2.13, 11.08, 6.5], [4.28, 13.31, 7.08], [6.33, 11.53, 6.96], [2.54, 8.61, 7.28], [4.42, 10.11, 7.83], [1.06, 0.03, 7.93], [5.74, 8.05, 8.55], [3.0, 11.95, 8.69], [1.04, 10.06, 8.95], [5.54, 12.22, 9.41], [3.38, 7.7, 9.83], [5.35, 9.74, 10.18], [1.37, 12.41, 10.36], [6.65, 7.67, 10.91], [3.37, 11.0, 11.0], [1.96, 9.07, 11.51], [4.68, 13.05, 11.68], [6.66, 11.05, 12.06], [4.48, 8.87, 12.45], [2.3, 6.69, 12.84], [0.33, 8.68, 13.23], [4.31, 11.39, 13.4], [2.35, 10.0, 13.93], [5.69, 6.7, 13.98], [1.0, 11.98, 14.56], [3.57, 8.0, 14.72], [5.71, 9.98, 15.07], [1.12, 7.8, 15.55], [3.39, 12.32, 15.88], [1.46, 10.37, 16.33], [5.18, 7.56, 16.31], [0.03, 12.31, 16.9], [3.25, 8.88, 17.26], [4.79, 10.87, 17.5], [1.75, 6.96, 18.19], [6.51, 8.91, 17.82], [0.67, 0.21, 29.35], [5.19, 2.17, 29.19], [2.04, 12.02, 29.29], [0.48, 2.2, 29.4], [2.36, 2.33, 28.82], [3.58, 10.8, 28.77], [3.85, 0.93, 28.63], [5.53, 11.03, 28.66], [0.79, 10.99, 28.27], [5.3, 12.95, 28.07], [2.58, 13.14, 27.7], [0.37, 1.63, 27.3], [4.25, 1.88, 26.82], [5.4, 10.46, 26.63], [5.7, 0.51, 26.36], [0.68, 10.52, 26.34], [2.66, 10.7, 26.23], [0.48, 12.49, 25.88], [0.76, 2.65, 25.64], [2.44, 12.66, 25.69], [4.39, 12.72, 25.41], [2.23, 1.28, 25.21], [6.08, 1.55, 24.71], [3.99, 3.32, 24.43], [4.5, 10.24, 23.93], [2.32, 12.17, 23.74], [2.64, 2.23, 23.49], [4.28, 12.22, 23.49], [6.27, 12.39, 23.34], [4.04, 0.81, 22.96], [1.02, 11.0, 22.77], [6.0, 0.98, 22.78], [1.29, 1.06, 22.62], [5.83, 2.98, 22.39], [3.01, 3.28, 21.8], [4.24, 11.6, 21.57], [1.42, 11.98, 21.1], [5.91, 0.54, 20.85], [2.88, 10.57, 20.59], [1.21, 0.62, 20.71], [3.17, 0.76, 20.4], [1.03, 2.52, 20.12], [4.55, 12.63, 20.0], [2.93, 2.67, 19.75], [4.88, 2.79, 19.76], [6.14, 11.39, 19.56], [2.98, 11.69, 18.94], [4.9, 0.09, 18.33], [4.01, 6.88, 29.35], [1.85, 8.85, 29.19], [5.38, 5.34, 29.29], [3.81, 8.88, 29.4], [5.7, 9.01, 28.82], [0.24, 4.12, 28.77], [0.51, 7.61, 28.63], [2.19, 4.35, 28.66], [4.13, 4.31, 28.27], [1.96, 6.27, 28.07], [5.92, 6.46, 27.7], [3.71, 8.31, 27.3], [0.91, 8.56, 26.82], [2.06, 3.78, 26.63], [2.36, 7.19, 26.36], [4.02, 3.84, 26.34], [6.0, 4.02, 26.23], [3.82, 5.81, 25.88], [4.1, 9.33, 25.64], [5.78, 5.98, 25.69], [1.05, 6.04, 25.41], [5.57, 7.96, 25.21], [2.74, 8.22, 24.71], [0.65, 10.0, 24.43], [1.17, 3.59, 23.93], [5.67, 5.5, 23.74], [5.97, 8.88, 23.49], [0.97, 5.57, 23.48], [2.95, 5.75, 23.31], [0.73, 7.5, 22.9], [4.36, 4.35, 22.78], [2.7, 7.67, 22.73], [4.67, 7.74, 22.46], [2.48, 9.64, 22.29], [6.34, 9.91, 21.82], [0.99, 4.97, 21.56], [4.75, 5.3, 21.08], [2.61, 7.17, 20.75], [6.24, 3.89, 20.71], [4.57, 7.27, 20.47], [6.56, 7.43, 20.34], [4.37, 9.22, 19.9], [1.31, 5.99, 19.87], [6.35, 9.4, 19.85], [1.64, 9.36, 19.71], [2.56, 4.55, 19.04], [6.57, 4.91, 19.12], [4.41, 6.6, 18.56]], "largest_force_eV_per_A": 0.07}, "notes_on_the_results": {"warnings": ["The joined cell has rearranged, moving an atom of Si in Ti₅Si₄ by 1.4 Å and an atom of V in V₂C by 3.0 Å, and another search could end elsewhere."]}, "run_times": ["structure search with the learned potential PET-MAD and D3 (168 atoms): 679 s on 16 vCPUs (AMD EPYC).", "r²SCAN+rVV10 relaxation of a slab in our DFT code, 7 runs (72 to 168 atoms): 126 to 1,048 s each on 16 vCPUs (Intel Xeon).", "r²SCAN+rVV10 single point of a slab in our DFT code, 3 runs (168 atoms): 314 to 329 s each on 60 vCPUs (AMD EPYC, Intel Xeon).", "r²SCAN+rVV10 single point of a slab in our DFT code, 4 runs (72 to 96 atoms): 109 to 277 s each on 16 vCPUs (Intel Xeon)."]}